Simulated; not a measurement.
{"material": "amorphous SiO₂/largely crystalline HfO₂ with an oxide layer of 50% Ba and 50% Ta", "family": "dipole layers between amorphous silica and largely crystalline hafnia", "design": {"dopant": "Ta", "codopant": "Ba", "share": 50}, "added_cations_1e14_per_cm2": {"Ba": 3.63, "Ta": 3.63}, "method": "Learned potentials made this structure. NEP89 quenched the two films, and PET-MAD relaxed them, and then, with every mass set to 25 u, melted the middle of the stack at 5000 K, held it at 3200 K for 4.5 ps, cooled it to 1400 K in 9 ps and then to 100 K, and relaxed it. r²SCAN at 500 eV (PAW, Γ point, dipole correction) then relaxed it for up to 12 steps, towards 0.12 eV/Å. Atoms tagged 0 stayed where the potentials put them, and those tagged 2 moved as one body. The undoped stacks' and crystalline oxides' values were calculated beforehand in the DFT code, with the same PAW files. A threshold shift is the vacuum step of a blank, which is the same stack with a layer of HfO₂, less this stack's.", "check_against_measurements": "This method missed its check: for six elements, differences between mean shifts were 0.32 V off, where 0.25 was allowed and predicting no change gives 0.44. That supports a large change's direction, and not its size. The other quantities are unchecked. No measured shift was compared for Ba.", "limits": "There is no silicon channel, gate metal or fixed charge, and the layer was put at the interface by hand. The potentials have no explicit long-range electrostatics. PET-MAD's energies favour large dipoles more than r²SCAN's do, so it probably exaggerates differences between layers. The slab's free faces can set its gap. The melt's height is fixed by an assumed volume for each oxide, which the added thickness mostly repeats.", "note": "This is one small glass. Its step scatters from glass to glass by 0.6 to 1.2 V, depending on the layer, so only the mean of many is a prediction. A state's shares are as the DFT code divides it among the atoms, and another division would give other shares.", "zero_of_the_shifts": "The blank only adds HfO₂ to HfO₂, which should shift nothing, yet its vacuum step lies 0.26 ± 0.05 V from that of the stack with no layer, for an unknown cause. So the zero of these shifts is unsure by about that much, and those from the blank were mostly more negative than the measured ones.", "threshold_shift_of_all_cells_V": {"mean": -0.731, "standard_error": 0.082, "cells": 128, "mean_from_the_stack_with_no_layer": -0.466}, "r2SCAN": {"vacuum_step_hafnia_less_silica_eV": -0.625, "slab_gap_eV": 3.824, "highest_filled_state_shares": {"O": 0.94, "Si": 0.0, "Hf": 0.04, "Ba": 0.02, "Ta": 0.0}, "lowest_empty_state_shares": {"O": 0.36, "Si": 0.0, "Hf": 0.08, "Ba": 0.0, "Ta": 0.56}, "threshold_shift_V": -0.935, "largest_force_left_eV_per_angstrom": 0.109, "dopants": {"Ba": {"effective_coordination_number": 5.55, "oxygen_bond_angstrom": 2.76, "share_of_its_oxygens_on_Si": 0.64, "share_of_its_oxygens_on_Hf": 0.41}, "Ta": {"effective_coordination_number": 5.09, "oxygen_bond_angstrom": 1.955, "share_of_its_oxygens_on_Si": 0.1, "share_of_its_oxygens_on_Hf": 0.76}}, "Si_O_Si_bridges": 44, "oxygens_on_one_Si": 9, "O_O_bonds": 0}, "structure_from_the_learned_potentials": {"cell_angstrom": [10.5, 10.5, 30.0], "elements": "O O Si O O O O Si Si O O Si O O O Si O O Si Si Si O O Si O O O Si O O Si Si O O O O O Si Si O O O Si Si O O Si O O Si O O O O O O O O O Si O Si Si O O O O Si Si O O Si O Hf O Hf O Hf Hf O O Hf Hf O O O O Hf O O O O O O O Hf O Hf O Hf O Hf O O Hf O O Hf O O O Hf O Hf O O O O O Hf O O O Hf O O O O Hf Hf O Hf Hf Hf O O O Hf O O O O O Hf Ba Ba Ba O O Ta O O Ta O O Ta O Ta O O Ba O O O O O", "tags": "0111010001010011100100100000110011000100101011101110101000011010111101111122111211212222112221121111121221112222222211111211121212211212222112221111111111111111111111", "positions_angstrom": [[2.293, 9.936, 7.324], [7.969, 0.434, 9.968], [5.208, 7.366, 12.212], [2.486, 5.904, 10.761], [10.026, 10.475, 7.529], [7.946, 6.761, 10.344], [7.614, 9.796, 6.22], [3.198, 8.731, 6.73], [0.568, 2.601, 8.797], [7.172, 0.312, 13.296], [9.346, 1.275, 5.432], [5.898, 10.397, 12.484], [1.461, 1.271, 8.805], [9.196, 4.045, 5.564], [3.282, 3.484, 11.161], [6.608, 5.985, 9.91], [9.306, 4.857, 11.132], [6.15, 9.936, 8.376], [1.002, 10.329, 8.224], [7.999, 4.026, 11.503], [3.392, 6.002, 7.606], [3.493, 7.612, 7.883], [7.489, 4.368, 13.014], [0.441, 7.893, 5.93], [5.853, 1.203, 6.414], [0.282, 7.858, 7.571], [1.754, 5.787, 7.673], [6.083, 5.442, 6.872], [5.376, 6.654, 10.756], [5.541, 0.437, 10.906], [0.398, 6.431, 8.382], [9.341, 2.633, 6.353], [6.806, 4.431, 10.432], [4.83, 4.198, 13.072], [2.081, 8.043, 5.658], [0.166, 2.857, 7.255], [4.703, 9.292, 6.248], [2.813, 4.555, 9.962], [6.062, 10.117, 6.76], [10.09, 9.16, 5.348], [6.1, 6.54, 13.324], [6.029, 2.026, 8.875], [3.287, 3.826, 12.81], [9.2, 10.286, 6.124], [0.908, 9.482, 9.587], [1.482, 3.767, 9.407], [0.153, 9.326, 11.036], [9.614, 5.577, 7.786], [10.179, 0.398, 11.404], [3.539, 1.028, 14.326], [9.771, 2.33, 9.663], [6.267, 6.156, 8.315], [3.516, 4.765, 16.478], [4.55, 5.86, 6.405], [1.381, 8.874, 11.966], [10.116, 6.56, 5.418], [7.469, 5.895, 6.098], [5.995, 3.833, 6.875], [8.076, 2.392, 7.333], [6.425, 0.571, 9.535], [5.995, 8.787, 12.231], [9.087, 5.544, 6.209], [9.046, 1.37, 10.726], [3.85, 4.76, 8.576], [9.353, 8.426, 11.161], [2.985, 2.343, 13.483], [3.707, 7.536, 12.68], [9.467, 6.567, 11.04], [6.465, 2.39, 7.358], [8.272, 2.426, 11.653], [0.186, 6.653, 9.918], [6.13, 4.945, 13.639], [6.392, 4.672, 20.98], [8.223, 0.636, 20.445], [4.682, 0.525, 22.642], [8.174, 1.786, 24.221], [2.306, 0.064, 14.677], [1.164, 5.952, 20.494], [4.366, 0.119, 17.255], [6.42, 2.938, 24.65], [2.976, 1.948, 20.934], [1.815, 6.833, 12.521], [9.92, 4.372, 23.119], [10.02, 4.662, 20.924], [4.681, 5.774, 22.637], [9.927, 0.496, 24.595], [1.17, 0.53, 22.638], [4.676, 7.034, 24.218], [1.358, 2.07, 18.994], [8.242, 4.694, 19.122], [9.929, 8.187, 24.648], [8.177, 8.502, 22.835], [4.678, 8.501, 22.83], [4.64, 9.614, 19.118], [4.621, 4.357, 19.02], [4.674, 1.786, 24.221], [6.306, 1.876, 20.562], [4.613, 5.962, 20.483], [6.004, 9.535, 17.016], [6.654, 3.402, 19.348], [2.265, 4.948, 13.327], [1.171, 1.787, 24.22], [1.434, 4.493, 19.017], [1.17, 3.254, 22.828], [1.173, 7.037, 24.215], [2.913, 9.873, 20.973], [4.282, 7.156, 18.805], [9.969, 3.342, 19.131], [6.43, 0.496, 24.593], [4.673, 3.248, 22.826], [2.923, 5.745, 24.58], [9.926, 9.624, 23.122], [8.169, 5.78, 22.638], [2.922, 4.367, 23.116], [8.171, 3.253, 22.83], [1.165, 5.778, 22.635], [6.229, 3.206, 17.374], [8.208, 7.561, 18.798], [6.316, 7.12, 20.387], [6.167, 8.052, 18.456], [2.886, 7.112, 20.884], [2.924, 8.184, 24.646], [8.736, 10.076, 18.757], [4.748, 0.552, 20.571], [8.222, 2.129, 18.926], [6.424, 5.745, 24.594], [1.331, 7.736, 14.674], [6.424, 8.186, 24.652], [2.794, 8.489, 19.348], [6.429, 9.62, 23.124], [8.182, 0.529, 22.64], [1.094, 0.692, 20.566], [8.163, 6.161, 20.476], [6.422, 4.371, 23.121], [9.938, 1.864, 20.68], [9.921, 2.938, 24.648], [2.924, 0.495, 24.588], [8.175, 7.034, 24.222], [2.923, 2.936, 24.646], [4.137, 1.658, 18.696], [6.494, 9.934, 20.975], [1.176, 8.504, 22.824], [9.92, 5.746, 24.59], [2.927, 9.62, 23.121], [8.37, 1.687, 16.262], [2.777, 0.642, 11.146], [1.089, 5.462, 16.458], [10.146, 10.158, 15.123], [9.948, 7.213, 20.528], [9.93, 8.601, 18.99], [4.453, 0.272, 13.175], [2.966, 4.535, 20.959], [2.911, 3.131, 19.482], [1.268, 7.191, 18.855], [9.873, 9.83, 20.987], [1.148, 9.268, 15.694], [6.185, 4.709, 15.208], [5.282, 4.791, 16.872], [2.758, 9.438, 17.102], [1.091, 9.748, 19.171], [8.524, 8.631, 13.707], [10.484, 8.481, 17.123], [10.262, 6.638, 12.514], [4.403, 1.328, 15.636], [9.991, 3.437, 17.171], [6.136, 6.393, 17.342]]}, "structure_after_r2SCAN": {"cell_angstrom": [10.5, 10.5, 30.0], "elements": "O O Si O O O O Si Si O O Si O O O Si O O Si Si Si O O Si O O O Si O O Si Si O O O O O Si Si O O O Si Si O O Si O O Si O O O O O O O O O Si O Si Si O O O O Si Si O O Si O Hf O Hf O Hf Hf O O Hf Hf O O O O Hf O O O O O O O Hf O Hf O Hf O Hf O O Hf O O Hf O O O Hf O Hf O O O O O Hf O O O Hf O O O O Hf Hf O Hf Hf Hf O O O Hf O O O O O Hf Ba Ba Ba O O Ta O O Ta O O Ta O Ta O O Ba O O O O O", "tags": "0111010001010011100100100000110011000100101011101110101000011010111101111122111211212222112221121111121221112222222211111211121212211212222112221111111111111111111111", "positions_angstrom": [[2.293, 9.936, 7.324], [8.016, 0.448, 9.927], [5.267, 7.312, 12.185], [2.539, 5.844, 10.727], [10.026, 10.475, 7.529], [8.024, 6.714, 10.338], [7.614, 9.796, 6.22], [3.198, 8.731, 6.73], [0.568, 2.601, 8.797], [7.376, 0.184, 13.191], [9.346, 1.275, 5.432], [6.069, 10.285, 12.421], [1.461, 1.271, 8.805], [9.196, 4.045, 5.564], [3.291, 3.383, 11.087], [6.704, 5.927, 9.869], [9.504, 4.818, 10.941], [6.15, 9.936, 8.376], [1.002, 10.329, 8.224], [8.165, 4.043, 11.315], [3.392, 6.002, 7.606], [3.493, 7.612, 7.883], [7.645, 4.687, 12.708], [0.441, 7.893, 5.93], [5.853, 1.203, 6.414], [0.282, 7.858, 7.571], [1.754, 5.787, 7.673], [6.083, 5.442, 6.872], [5.491, 6.479, 10.806], [5.632, 0.362, 10.889], [0.398, 6.431, 8.382], [9.341, 2.633, 6.353], [7.001, 4.343, 10.188], [5.039, 4.067, 12.798], [2.081, 8.043, 5.658], [0.166, 2.857, 7.255], [4.703, 9.292, 6.248], [2.83, 4.498, 9.932], [6.062, 10.117, 6.76], [10.09, 9.16, 5.348], [5.954, 6.486, 13.438], [6.029, 2.026, 8.875], [3.462, 3.737, 12.715], [9.2, 10.286, 6.124], [0.888, 9.485, 9.59], [1.476, 3.78, 9.368], [0.153, 9.31, 11.057], [9.614, 5.577, 7.786], [10.195, 0.381, 11.429], [3.766, 0.946, 14.278], [9.784, 2.316, 9.671], [6.267, 6.156, 8.315], [4.007, 4.409, 16.355], [4.55, 5.86, 6.405], [1.404, 8.844, 11.951], [10.116, 6.56, 5.418], [7.469, 5.895, 6.098], [5.995, 3.833, 6.875], [8.076, 2.392, 7.333], [6.467, 0.573, 9.513], [6.156, 8.671, 12.174], [9.087, 5.544, 6.209], [9.074, 1.353, 10.746], [3.85, 4.76, 8.576], [9.38, 8.382, 11.222], [3.213, 2.276, 13.453], [3.752, 7.639, 12.471], [9.554, 6.544, 11.023], [6.465, 2.39, 7.358], [8.334, 2.455, 11.662], [0.267, 6.728, 9.909], [6.247, 4.884, 13.464], [7.012, 4.34, 20.699], [8.783, 0.314, 20.177], [5.287, 0.182, 22.364], [8.779, 1.444, 23.943], [2.506, 0.005, 14.594], [1.753, 5.605, 20.231], [4.91, -0.248, 16.986], [7.025, 2.595, 24.372], [3.558, 1.623, 20.675], [1.908, 6.792, 12.463], [10.525, 4.03, 22.84], [10.608, 4.315, 20.645], [5.286, 5.432, 22.358], [10.532, 0.154, 24.317], [1.775, 0.188, 22.359], [5.281, 6.692, 23.94], [1.97, 1.72, 18.706], [8.844, 4.35, 18.834], [10.534, 7.845, 24.37], [8.782, 8.16, 22.557], [5.284, 8.159, 22.551], [5.252, 9.25, 18.819], [5.233, 4.011, 18.78], [5.28, 1.444, 23.943], [6.905, 1.532, 20.28], [5.204, 5.636, 20.214], [6.541, 9.153, 16.644], [7.265, 3.062, 19.067], [2.5, 4.891, 13.29], [1.776, 1.445, 23.942], [2.02, 4.153, 18.764], [1.776, 2.912, 22.55], [1.778, 6.695, 23.937], [3.527, 9.534, 20.677], [4.867, 6.79, 18.498], [10.574, 2.991, 18.868], [7.035, 0.154, 24.314], [5.278, 2.906, 22.548], [3.528, 5.402, 24.302], [10.532, 9.282, 22.843], [8.774, 5.438, 22.36], [3.527, 4.025, 22.838], [8.776, 2.911, 22.552], [1.77, 5.435, 22.357], [6.822, 2.921, 17.102], [8.807, 7.179, 18.542], [6.892, 6.781, 20.085], [6.761, 7.705, 18.154], [3.482, 6.776, 20.597], [3.529, 7.842, 24.368], [9.201, 9.69, 18.546], [5.354, 0.194, 20.288], [8.817, 1.786, 18.642], [7.029, 5.403, 24.316], [1.7, 7.507, 14.511], [7.029, 7.844, 24.373], [3.374, 8.139, 19.055], [7.034, 9.278, 22.846], [8.787, 0.187, 22.361], [1.72, 0.366, 20.288], [8.738, 5.797, 20.203], [7.027, 4.029, 22.842], [10.542, 1.501, 20.39], [10.526, 2.596, 24.37], [3.529, 0.153, 24.31], [8.78, 6.692, 23.944], [3.528, 2.594, 24.368], [4.736, 1.294, 18.456], [7.081, 9.589, 20.703], [1.781, 8.162, 22.546], [10.525, 5.404, 24.312], [3.532, 9.278, 22.843], [8.914, 1.473, 15.96], [2.865, 0.464, 11.161], [1.606, 5.172, 16.211], [10.424, 9.832, 14.961], [10.521, 6.871, 20.322], [10.473, 8.285, 18.862], [4.638, 0.152, 13.13], [3.558, 4.198, 20.682], [3.505, 2.791, 19.213], [1.817, 6.86, 18.612], [10.462, 9.47, 20.698], [1.492, 9.042, 15.524], [6.49, 4.329, 14.929], [5.786, 4.477, 16.678], [3.293, 9.112, 16.83], [1.676, 9.413, 18.924], [8.522, 8.392, 13.819], [11.007, 8.223, 16.963], [10.349, 6.546, 12.497], [4.693, 1.163, 15.555], [10.591, 3.108, 16.918], [6.742, 6.079, 16.997]]}, "run_times": ["melt and quench of 2 cells with the learned potential PET-MAD, 64 runs (166 atoms): 1,967 to 9,373 s each on 4 vCPUs (AMD EPYC, Intel Xeon).", "r²SCAN relaxation, 128 runs (166 atoms): 128 to 1,095 s each on 16 vCPUs (AMD EPYC, Intel Xeon).", "HSE06 single point, 4 runs (166 atoms): 546 to 1,048 s each on 16 vCPUs (AMD EPYC, Intel Xeon)."]}